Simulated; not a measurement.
{"formula": "AgBiS2", "space_group": "R-3m", "property": "point defect", "of": {"defect": "interstitial Ag"}, "method": {"name": "r²SCAN supercell at one k-point, searched from several starting structures in PBEsol, corrected for its size, and set against HSE06's band edges", "program": "VASP 6.6.1, with our DFT code for the band edges and the permittivity, and pydefect 0.10.1 for the correction"}, "notes": ["Charges from +3 to −1 were calculated, in a supercell of 48 atoms whose images lie 10.5 Å apart. There, at one mean-value k-point, away from Γ, VASP relaxed eleven defect structures with PBEsol, and then, with r²SCAN, the best at each charge that the defect held. A relaxation stops, often at its first step in the second functional, once it is predicted to gain under 4 meV more in the first or 8 meV in the second, and that gain is counted. One that runs out of steps may have up to 50 meV left. The size correction (after Kumagai and Oba) uses a static permittivity of 34 to 116 by axis.", "Where Ag has a partly filled d or f shell, its levels are less sure, since r²SCAN misplaces such a shell.", "Only its likeliest places were calculated, so a lower one may have been missed. Only the nearest neighbours are listed, so longer bonds may be left out.", "The remaining notes are on the crystal's structure and ground state.", "A measured crystal that otherwise matches it is reported with a distortion to a lower symmetry, which the calculated one lacks.", "A real form can lie above another if it is made at high pressure or temperature. DFT can also misrank two forms, as r²SCAN puts rutile above anatase, and hcp Co above bcc.", "r²SCAN puts Cu's and Ag's filled d levels too high, so such a compound's gap is typically 0.6 to 1.1 eV too narrow, and can close.", "With spin–orbit coupling a gap in r²SCAN is usually too narrow, so it needn't be nearer the real one than the gap without."], "structure": {"cell": {"a": 4.027, "c": 19.014}, "sites": [["Ag", "3a", 0, 0, 0], ["Bi", "3b", 0, 0, 0.5], ["S", "6c", 0, 0, 0.2524]], "relaxed_in": "r²SCAN", "starting_structure": "a measured one from the Crystallography Open Database"}, "values": {"host_band_gap_eV": 1.11, "stable_charges": [1, 0], "transition_levels": [{"charges": "+1/0", "above_valence_band_eV": 1.11, "below_conduction_band_eV": 0.0, "kind": "shallow donor"}], "formation_energy_with_fermi_level_at_valence_band_top_eV": {"+1": 0.16, "0": 1.26}, "formation_energy_with_fermi_level_in_mid_gap_eV": 0.71, "growth_for_these_energies": {"favours_the_defect": "most", "chemical_potentials_from_elements_at_0_K_eV": {"Ag": 0.0}, "in_equilibrium_with": ["the phases into which the crystal would decompose, in its place", "elemental Ag"]}, "opposite_growth": {"chemical_potentials_from_elements_at_0_K_eV": {"Ag": -0.17}, "in_equilibrium_with": ["the phases into which the crystal would decompose, in its place", "solid Ag₂S from the Materials Project", "solid AgS₂ (structure by analogy)"], "adds_to_formation_energy_eV": 0.17}}, "ground_state": {"method": "r²SCAN", "program": "our DFT code", "energy_above_hull_meV_per_atom": 10, "magnetic_order": "none"}, "notes_on_the_results": {"notes": ["Aligned by the mean electrostatic potential, HSE06's valence-band top lies 0.33 eV below r²SCAN's, and its conduction-band bottom level with r²SCAN's, whose gap is 0.77 eV with the supercell's settings. These values leave out spin–orbit coupling, which narrows the ground state's gap by 0.42 eV. Unless it is said below, a deep level stays put while those edges move, so its depth changes by that edge's shift.", "The level (+1/0) is shallow: no deeper state of its electron was found by a search that began in PBEsol, and a hydrogen-like model with a calculated band mass of 0.27 free-electron masses binds it by under 0.01 eV.", "At a charge of +1, it has 3 S at 2.41 to 2.55 Å and 2 Ag at 2.84 to 2.89 Å, and one Ag atom has moved 1.4 Å away from it.", "These energies put the crystal 8 meV per atom above its competing phases of other formulas, which is within the functional's error, so it is taken as level with them, which narrows the chemical potentials' range or fixes them.", "The remaining notes are on the crystal's structure and ground state.", "The crystal's relaxation began in space group P-3m1 with 12 atoms in the primitive cell, and ended within 0.03 Å of the higher symmetry of space group R-3m.", "The crystal lies 10 meV per atom above another structure of this formula, one from our own calculations in space group P3_121."], "on_the_method": {"known_error": "This sort of defect wasn't checked systematically, but donors' levels deeper than 0.1 eV were 0.4 eV from measured ones on average, and anion vacancies' 0.6 eV; formation energies were 0.5 eV off for Schottky and Frenkel pairs, nearly all in halides, and a like calculation of neutral oxygen vacancies was 0.8 eV off."}}, "run_times": {"this_property": ["Our DFT code, r²SCAN single point (4 atoms, 108 k-points): 5 s on 4 vCPUs (AMD EPYC).", "Our DFT code, HSE06 single point with band energies (4 atoms, 196 k-points, bands at 6 k-points): 70 s on 16 vCPUs (AMD EPYC).", "Our DFT code, HSE06 single point (4 atoms, 196 k-points): 15 s on 16 vCPUs (AMD EPYC).", "Our DFT code, r²SCAN single point with band energies (4 atoms, 196 k-points, bands at 4 k-points): 6 s on 4 vCPUs (AMD EPYC).", "Our DFT code, r²SCAN DFPT Γ-point phonons, permittivity and Born charges with their ground state (4 atoms, 196 k-points, 784-point k-mesh for the density and further k-points of its own for the field's response): 71 s on 4 vCPUs (AMD EPYC).", "Our DFT code, r²SCAN DFPT Γ-point phonons with their ground state (4 atoms, 864 k-points): 16 s on 16 vCPUs (AMD EPYC).", "pydefect, finite-size charge corrections, 10 runs: 2 to 3 s each on 4 vCPUs, summing to 22 s.", "Its runs, timed or not, include those on the perfect crystal, and any on an element, but not those behind its hull of competing phases."]}}